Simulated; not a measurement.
{"material": "amorphous Ti₀.₈Al₀.₂O₁.₆₃N₀.₁₈ on GaN", "family": "amorphous insulators on GaN and silicon carbide", "design": {"channel": "GaN", "host": "Ti", "guest": "Al", "share": 0.2, "nitrogen": 0.1}, "what": "one periodic stack of amorphous Ti₀.₈Al₀.₂O₁.₆₃N₀.₁₈ and GaN(0001), with two interfaces", "formula": "Al8Ga120Ti32H18N128O73", "method": "Quenched from the melt with the learned potential PET-MAD, and partly relaxed in r²SCAN with the channel's inner planes held. The barriers use this stack's line-up, HSE06 edges for the channel, and dielectric-dependent PBE0 edges for the vibrating glass. The channel is two mirrored halves, whose backs are capped with hydrogen and face each other across a gap.", "check_against_measurements": {"summary": "Barriers for holes were compared with 18 photoemission values from three groups, mostly of simple oxides on GaN. A change of insulator within one group's values was 0.63 eV off, against 1.03 eV for predicting no change, but among the metal oxides alone it was hardly better than predicting no change. Barriers for electrons failed the same check (1.6 eV off, no better than no change), and oxynitrides, the interface's own dipole and the other properties are unchecked.", "properties": {"barrier for holes": {"bar": "missed, with an error in a change of 0.63 eV, where 0.5 was allowed and predicting no change gives 1.03", "least_change_taken_as_resolved": "0.65 eV"}}, "failed": {"barrier for electrons": "an error in a change of 1.63 eV, against a bar of 0.50 and 1.60 for predicting no change"}}, "known_limit": "Against 12 measured cases on GaN and SiC, ten of this method's conduction edges were within about 0.8 eV, as often high as low. MgO's was about 3 eV too low, and that of an oxide of Al and Ti 1.5 eV too high. So a change in the barrier for electrons between insulators was no better than predicting none.", "caveats": ["By our own rule, a cell is partly crystallised if its cations' strongest Bragg peak is over half a perfect crystal's. Glassy ones have 0.15 to 0.4 of it, and some lie between.", "The hybrid's gaps of these glasses can miss those of real films by about 2 eV either way. Silica's is 9.9 eV against a measured 8.9 (Afanas'ev and Stesmans, 2000), and MgO's barriers on GaN are 2.3 eV for holes and 0.1 for electrons, against a measured 1.2 and 2.8 (Supardan and colleagues, 2019)."], "why_null": "On GaN, this method put the conduction edge about 3 eV too low for MgO, and 1.5 eV too high for an oxide of Al and Ti, so it gives no barrier for electrons for insulators like those.", "against_photoemission": "This very pair wasn't compared. In the check's TiO₂ on GaN, the insulator's conduction edge over the channel's valence edge is 0.53 eV above one group's measured value, and the barrier for holes is 0.34 eV above one group's measured value. Nitrogen moves the valence edge, and this design may miss by another amount.", "quench_ps": 14.1, "partly_crystallised": false, "strongest_bragg_peak_of_the_cations": 0.369, "barriers_ev": {"electrons": null, "holes": 0.708}, "r2scan_gap_at_one_k_point_ev": 2.29, "largest_force_left_ev_angstrom": 0.608, "structure_from_learned_potential": {"lattice_angstrom": [[9.567, 5.524, 0.0], [-9.567, 5.524, 0.0], [0.0, 0.0, 44.38]], "sites_fractional": [["Ga", 0.0021, 0.5019, 0.6286], ["Ga", 0.1662, 0.8358, 0.6285], ["Ga", 0.0021, 0.003, 0.6312], ["Ga", 0.1675, 0.3324, 0.6303], ["Ga", 0.3297, 0.6651, 0.6334], ["Ga", 0.3301, 0.1661, 0.6303], ["Ga", 0.4984, 0.5089, 0.635], ["Ga", 0.6742, 0.8324, 0.6326], ["Ga", 0.4953, 0.0008, 0.632], ["Ga", 0.6686, 0.3348, 0.6321], ["Ga", 0.8321, 0.6637, 0.6334], ["Ga", 0.8291, 0.1596, 0.632], ["N", 0.1688, 0.6689, 0.6159], ["N", 0.3339, 0.0017, 0.6157], ["N", 0.166, 0.1674, 0.6157], ["N", 0.3327, 0.5024, 0.6174], ["N", 0.5019, 0.8332, 0.6207], ["N", 0.5005, 0.339, 0.6204], ["N", 0.6669, 0.6633, 0.6178], ["N", 0.8338, 0.9991, 0.6166], ["N", 0.6648, 0.1657, 0.6178], ["N", 0.8328, 0.4996, 0.6169], ["N", 0.9957, 0.8323, 0.618], ["N", 0.9966, 0.3293, 0.6186], ["Ga", 0.1679, 0.6671, 0.5727], ["Ga", 0.334, 0.0006, 0.5726], ["Ga", 0.1664, 0.1665, 0.5727], ["Ga", 0.3341, 0.5008, 0.5738], ["Ga", 0.5003, 0.8331, 0.5748], ["Ga", 0.5004, 0.3351, 0.5747], ["Ga", 0.6665, 0.6657, 0.5741], ["Ga", 0.8332, 0.9997, 0.5733], ["Ga", 0.6665, 0.1666, 0.5738], ["Ga", 0.8327, 0.5003, 0.5733], ["Ga", 0.9985, 0.8329, 0.5736], ["Ga", 0.9993, 0.332, 0.5736], ["N", 0.0, 0.5, 0.5593], ["N", 0.1667, 0.8333, 0.5593], ["N", 0.0, 0.0, 0.5593], ["N", 0.1667, 0.3333, 0.5593], ["N", 0.3333, 0.6667, 0.5593], ["N", 0.3333, 0.1667, 0.5593], ["N", 0.5, 0.5, 0.5593], ["N", 0.6667, 0.8333, 0.5593], ["N", 0.5, 0.0, 0.5593], ["N", 0.6667, 0.3333, 0.5593], ["N", 0.8333, 0.6667, 0.5593], ["N", 0.8333, 0.1667, 0.5593], ["Ga", 0.0, 0.5, 0.5152], ["Ga", 0.1667, 0.8333, 0.5152], ["Ga", 0.0, 0.0, 0.5152], ["Ga", 0.1667, 0.3333, 0.5152], ["Ga", 0.3333, 0.6667, 0.5152], ["Ga", 0.3333, 0.1667, 0.5152], ["Ga", 0.5, 0.5, 0.5152], ["Ga", 0.6667, 0.8333, 0.5152], ["Ga", 0.5, 0.0, 0.5152], ["Ga", 0.6667, 0.3333, 0.5152], ["Ga", 0.8333, 0.6667, 0.5152], ["Ga", 0.8333, 0.1667, 0.5152], ["N", 0.1667, 0.6667, 0.5007], ["N", 0.3333, 1.0, 0.5007], ["N", 0.1667, 0.1667, 0.5007], ["N", 0.3333, 0.5, 0.5007], ["N", 0.5, 0.8333, 0.5007], ["N", 0.5, 0.3333, 0.5007], ["N", 0.6667, 0.6667, 0.5007], ["N", 0.8333, 1.0, 0.5007], ["N", 0.6667, 0.1667, 0.5007], ["N", 0.8333, 0.5, 0.5007], ["N", 0.0, 0.8333, 0.5007], ["N", 1.0, 0.3333, 0.5007], ["Ga", 0.1667, 0.6667, 0.4566], ["Ga", 0.3333, 1.0, 0.4566], ["Ga", 0.1667, 0.1667, 0.4566], ["Ga", 0.3333, 0.5, 0.4566], ["Ga", 0.5, 0.8333, 0.4566], ["Ga", 0.5, 0.3333, 0.4566], ["Ga", 0.6667, 0.6667, 0.4566], ["Ga", 0.8333, 1.0, 0.4566], ["Ga", 0.6667, 0.1667, 0.4566], ["Ga", 0.8333, 0.5, 0.4566], ["Ga", 0.0, 0.8333, 0.4566], ["Ga", 1.0, 0.3333, 0.4566], ["N", 0.0, 0.5, 0.4422], ["N", 0.1667, 0.8333, 0.4422], ["N", 0.0, 0.0, 0.4422], ["N", 0.1667, 0.3333, 0.4422], ["N", 0.3333, 0.6667, 0.4422], ["N", 0.3333, 0.1667, 0.4422], ["N", 0.5, 0.5, 0.4422], ["N", 0.6667, 0.8333, 0.4422], ["N", 0.5, 0.0, 0.4422], ["N", 0.6667, 0.3333, 0.4422], ["N", 0.8333, 0.6667, 0.4422], ["N", 0.8333, 0.1667, 0.4422], ["Ga", 0.0, 0.5, 0.3981], ["Ga", 0.1667, 0.8333, 0.3981], ["Ga", 0.0, 0.0, 0.3981], ["Ga", 0.1667, 0.3333, 0.3981], ["Ga", 0.3333, 0.6667, 0.3981], ["Ga", 0.3333, 0.1667, 0.3981], ["Ga", 0.5, 0.5, 0.3981], ["Ga", 0.6667, 0.8333, 0.3981], ["Ga", 0.5, 0.0, 0.3981], ["Ga", 0.6667, 0.3333, 0.3981], ["Ga", 0.8333, 0.6667, 0.3981], ["Ga", 0.8333, 0.1667, 0.3981], ["N", 0.1667, 0.6667, 0.3837], ["N", 0.3333, 1.0, 0.3837], ["N", 0.1667, 0.1667, 0.3837], ["N", 0.3333, 0.5, 0.3837], ["N", 0.5, 0.8333, 0.3837], ["N", 0.5, 0.3333, 0.3837], ["N", 0.6667, 0.6667, 0.3837], ["N", 0.8333, 1.0, 0.3837], ["N", 0.6667, 0.1667, 0.3837], ["N", 0.8333, 0.5, 0.3837], ["N", 0.0, 0.8333, 0.3837], ["N", 1.0, 0.3333, 0.3837], ["H", 0.3333, 1.0, 0.3607], ["H", 0.1667, 0.1667, 0.3607], ["H", 0.3333, 0.5, 0.3607], ["H", 0.5, 0.8333, 0.3607], ["H", 0.6667, 0.6667, 0.3607], ["H", 0.6667, 0.1667, 0.3607], ["H", 0.8333, 0.5, 0.3607], ["H", 0.0, 0.8333, 0.3607], ["H", 1.0, 0.3333, 0.3607], ["Ga", 0.0102, 0.5053, 0.9966], ["Ga", 0.1721, 0.8342, 0.9994], ["Ga", 0.0002, 0.9963, 0.0041], ["Ga", 0.1658, 0.3297, 0.9997], ["Ga", 0.3391, 0.6715, 0.0013], ["Ga", 0.3352, 0.1693, 0.0006], ["Ga", 0.5032, 0.5006, 0.0008], ["Ga", 0.6688, 0.8343, 0.9999], ["Ga", 0.5063, 0.0037, 0.0017], ["Ga", 0.6653, 0.3321, 0.9975], ["Ga", 0.8351, 0.6673, 0.0009], ["Ga", 0.8347, 0.1672, 0.0012], ["N", 0.1707, 0.6675, 0.0146], ["N", 0.3362, 0.0029, 0.0141], ["N", 0.1666, 0.166, 0.0152], ["N", 0.3336, 0.4993, 0.0138], ["N", 0.5056, 0.837, 0.0157], ["N", 0.503, 0.3344, 0.0149], ["N", 0.6682, 0.6673, 0.0152], ["N", 0.8328, 0.0006, 0.0156], ["N", 0.6705, 0.1718, 0.0148], ["N", 0.8377, 0.4979, 0.0118], ["N", 0.0049, 0.8289, 0.0157], ["N", 0.0027, 0.3367, 0.0134], ["Ga", 0.1665, 0.6664, 0.0583], ["Ga", 0.3332, 0.0001, 0.0583], ["Ga", 0.1671, 0.1672, 0.0589], ["Ga", 0.3334, 0.4999, 0.0582], ["Ga", 0.5011, 0.8339, 0.059], ["Ga", 0.5011, 0.3336, 0.0585], ["Ga", 0.6669, 0.667, 0.0587], ["Ga", 0.8323, 0.9998, 0.059], ["Ga", 0.6672, 0.1681, 0.0585], ["Ga", 0.8342, 0.4989, 0.0571], ["Ga", 0.0009, 0.8318, 0.0591], ["Ga", 0.0007, 0.3347, 0.0578], ["N", 0.0, 0.5, 0.0729], ["N", 0.1667, 0.8333, 0.0729], ["N", 0.0, 0.0, 0.0729], ["N", 0.1667, 0.3333, 0.0729], ["N", 0.3333, 0.6667, 0.0729], ["N", 0.3333, 0.1667, 0.0729], ["N", 0.5, 0.5, 0.0729], ["N", 0.6667, 0.8333, 0.0729], ["N", 0.5, 0.0, 0.0729], ["N", 0.6667, 0.3333, 0.0729], ["N", 0.8333, 0.6667, 0.0729], ["N", 0.8333, 0.1667, 0.0729], ["Ga", 0.0, 0.5, 0.117], ["Ga", 0.1667, 0.8333, 0.117], ["Ga", 0.0, 0.0, 0.117], ["Ga", 0.1667, 0.3333, 0.117], ["Ga", 0.3333, 0.6667, 0.117], ["Ga", 0.3333, 0.1667, 0.117], ["Ga", 0.5, 0.5, 0.117], ["Ga", 0.6667, 0.8333, 0.117], ["Ga", 0.5, 0.0, 0.117], ["Ga", 0.6667, 0.3333, 0.117], ["Ga", 0.8333, 0.6667, 0.117], ["Ga", 0.8333, 0.1667, 0.117], ["N", 0.1667, 0.6667, 0.1315], ["N", 0.3333, 1.0, 0.1315], ["N", 0.1667, 0.1667, 0.1315], ["N", 0.3333, 0.5, 0.1315], ["N", 0.5, 0.8333, 0.1315], ["N", 0.5, 0.3333, 0.1315], ["N", 0.6667, 0.6667, 0.1315], ["N", 0.8333, 1.0, 0.1315], ["N", 0.6667, 0.1667, 0.1315], ["N", 0.8333, 0.5, 0.1315], ["N", 0.0, 0.8333, 0.1315], ["N", 1.0, 0.3333, 0.1315], ["Ga", 0.1667, 0.6667, 0.1756], ["Ga", 0.3333, 1.0, 0.1756], ["Ga", 0.1667, 0.1667, 0.1756], ["Ga", 0.3333, 0.5, 0.1756], ["Ga", 0.5, 0.8333, 0.1756], ["Ga", 0.5, 0.3333, 0.1756], ["Ga", 0.6667, 0.6667, 0.1756], ["Ga", 0.8333, 1.0, 0.1756], ["Ga", 0.6667, 0.1667, 0.1756], ["Ga", 0.8333, 0.5, 0.1756], ["Ga", 0.0, 0.8333, 0.1756], ["Ga", 1.0, 0.3333, 0.1756], ["N", 0.0, 0.5, 0.19], ["N", 0.1667, 0.8333, 0.19], ["N", 0.0, 0.0, 0.19], ["N", 0.1667, 0.3333, 0.19], ["N", 0.3333, 0.6667, 0.19], ["N", 0.3333, 0.1667, 0.19], ["N", 0.5, 0.5, 0.19], ["N", 0.6667, 0.8333, 0.19], ["N", 0.5, 0.0, 0.19], ["N", 0.6667, 0.3333, 0.19], ["N", 0.8333, 0.6667, 0.19], ["N", 0.8333, 0.1667, 0.19], ["Ga", 0.0, 0.5, 0.2341], ["Ga", 0.1667, 0.8333, 0.2341], ["Ga", 0.0, 0.0, 0.2341], ["Ga", 0.1667, 0.3333, 0.2341], ["Ga", 0.3333, 0.6667, 0.2341], ["Ga", 0.3333, 0.1667, 0.2341], ["Ga", 0.5, 0.5, 0.2341], ["Ga", 0.6667, 0.8333, 0.2341], ["Ga", 0.5, 0.0, 0.2341], ["Ga", 0.6667, 0.3333, 0.2341], ["Ga", 0.8333, 0.6667, 0.2341], ["Ga", 0.8333, 0.1667, 0.2341], ["N", 0.1667, 0.6667, 0.2485], ["N", 0.3333, 1.0, 0.2485], ["N", 0.1667, 0.1667, 0.2485], ["N", 0.3333, 0.5, 0.2485], ["N", 0.5, 0.8333, 0.2485], ["N", 0.5, 0.3333, 0.2485], ["N", 0.6667, 0.6667, 0.2485], ["N", 0.8333, 1.0, 0.2485], ["N", 0.6667, 0.1667, 0.2485], ["N", 0.8333, 0.5, 0.2485], ["N", 0.0, 0.8333, 0.2485], ["N", 1.0, 0.3333, 0.2485], ["H", 0.3333, 1.0, 0.2715], ["H", 0.1667, 0.1667, 0.2715], ["H", 0.3333, 0.5, 0.2715], ["H", 0.5, 0.8333, 0.2715], ["H", 0.6667, 0.6667, 0.2715], ["H", 0.6667, 0.1667, 0.2715], ["H", 0.8333, 0.5, 0.2715], ["H", 0.0, 0.8333, 0.2715], ["H", 1.0, 0.3333, 0.2715], ["O", 0.1845, 0.8419, 0.6696], ["O", 0.7303, 0.4249, 0.7424], ["O", 0.237, 0.2095, 0.9007], ["O", 0.7141, 0.6499, 0.7256], ["O", 0.831, 0.1684, 0.9598], ["O", 0.5776, 0.8631, 0.8501], ["Al", 0.8889, 0.7269, 0.7085], ["O", 0.6719, 0.3038, 0.8948], ["N", 0.0376, 0.6047, 0.8868], ["O", 0.707, 0.0918, 0.9045], ["Al", 0.517, 0.0978, 0.8043], ["O", 0.9994, 0.8299, 0.9135], ["Ti", 0.8821, 0.4314, 0.8897], ["O", 0.0057, 0.0491, 0.8636], ["O", 0.8427, 0.5261, 0.9206], ["Ti", 0.8645, 0.0127, 0.699], ["Ti", 0.6555, 0.9087, 0.8024], ["O", 0.7328, 0.8239, 0.6717], ["Al", 0.1372, 0.4474, 0.9346], ["Ti", 0.1487, 0.6145, 0.8115], ["Ti", 0.0397, 0.6907, 0.9262], ["O", 0.1992, 0.336, 0.6713], ["O", 0.2598, 0.4672, 0.7915], ["O", 0.9413, 0.8927, 0.7238], ["O", 0.254, 0.2133, 0.7766], ["O", 0.2923, 0.1295, 0.6703], ["O", 0.8854, 0.334, 0.7111], ["O", 0.5506, 0.0989, 0.8448], ["O", 0.7036, 0.4906, 0.8055], ["Ti", 0.1533, 0.7637, 0.7481], ["O", 0.2583, 0.2893, 0.8405], ["O", 0.3799, 0.7142, 0.9608], ["O", 0.4869, 0.0384, 0.6736], ["O", 0.2346, 0.7932, 0.9075], ["O", 0.8609, 0.7055, 0.7781], ["O", 0.3337, 0.022, 0.8052], ["Ti", 0.8374, 0.8327, 0.9391], ["Ti", 0.4437, 0.6851, 0.8432], ["Ti", 0.1811, 0.7633, 0.8676], ["O", 0.0101, 0.0389, 0.6719], ["O", 0.3242, 0.2016, 0.9603], ["O", 0.8101, 0.5113, 0.8561], ["Al", 0.661, 0.156, 0.6878], ["O", 0.907, 0.0078, 0.9153], ["Ti", 0.8774, 0.1497, 0.9231], ["O", 0.6684, 0.815, 0.9581], ["O", 0.8707, 0.2665, 0.7676], ["O", 0.0203, 0.5352, 0.6698], ["Ti", 0.0059, 0.3143, 0.7355], ["Ti", 0.407, 0.587, 0.7696], ["O", 0.3181, 0.348, 0.7177], ["Ti", 0.0996, 0.0142, 0.8899], ["Ti", 0.691, 0.2502, 0.7564], ["Ti", 0.6757, 0.334, 0.8427], ["O", 0.2214, 0.6808, 0.7737], ["N", 0.0151, 0.1632, 0.7211], ["Ti", 0.6914, 0.54, 0.7658], ["N", 0.0029, 0.6513, 0.7195], ["Al", 0.2052, 0.2941, 0.8043], ["O", 0.6348, 0.3222, 0.9557], ["N", 0.2754, 0.6854, 0.8444], ["Ti", 0.9494, 0.8915, 0.7667], ["Ti", 0.8885, 0.2568, 0.8118], ["O", 0.4434, 0.6427, 0.7279], ["Ti", 0.3277, 0.3259, 0.9352], ["Ti", 0.6581, 0.5059, 0.9311], ["Ti", 0.1555, 0.9264, 0.8195], ["Ti", 0.5961, 0.1737, 0.9259], ["Ti", 0.873, 0.4801, 0.6958], ["N", 0.7887, 0.0539, 0.8292], ["O", 0.4902, 0.3896, 0.9093], ["O", 0.8342, 0.6298, 0.6745], ["O", 0.1579, 0.3237, 0.9574], ["O", 0.8157, 0.6622, 0.9594], ["O", 0.5142, 0.5087, 0.7689], ["O", 0.9997, 0.447, 0.8164], ["O", 0.7073, 0.3278, 0.6733], ["O", 0.9599, 0.9429, 0.9654], ["O", 0.7826, 0.107, 0.6732], ["Al", 0.1657, 0.692, 0.6896], ["O", 0.5018, 0.4981, 0.9589], ["O", 0.5723, 0.9912, 0.7858], ["O", 0.8175, 0.2744, 0.8556], ["O", 0.6318, 0.1351, 0.7261], ["O", 0.4806, 0.8051, 0.9112], ["O", 0.4531, 0.5446, 0.8614], ["O", 0.5029, 0.712, 0.8012], ["O", 0.6974, 0.256, 0.8045], ["O", 0.4339, 0.0484, 0.9127], ["O", 0.4895, 0.5679, 0.675], ["O", 0.0639, 0.5366, 0.9549], ["Ti", 0.3059, 0.0986, 0.7634], ["O", 0.2815, 0.8382, 0.7176], ["Ti", 0.1917, 0.1895, 0.6988], ["Ti", 0.3769, 0.8711, 0.9368], ["N", 0.1804, 0.9414, 0.8619], ["O", 0.5194, 0.015, 0.9603], ["O", 0.8214, 0.7849, 0.8363], ["O", 0.1961, 0.8252, 0.9582], ["O", 0.3131, 0.5086, 0.9208], ["Ti", 0.3115, 0.4939, 0.6987], ["Al", 0.3156, 0.9947, 0.6912], ["Al", 0.9057, 0.9762, 0.8317], ["O", 0.7974, 0.9132, 0.7805], ["O", 0.0332, 0.9863, 0.8063], ["O", 0.9882, 0.3407, 0.9097], ["O", 0.6986, 0.8997, 0.7208], ["N", 0.0602, 0.7224, 0.8238], ["N", 0.1354, 0.9049, 0.7665], ["Ti", 0.6177, 0.7237, 0.7056], ["O", 0.508, 0.3165, 0.8482], ["O", 0.0257, 0.2216, 0.8051], ["Ti", 0.8533, 0.6495, 0.825], ["O", 0.2778, 0.0846, 0.7218], ["Ti", 0.389, 0.3561, 0.8684], ["Ti", 0.6763, 0.0633, 0.8614], ["Ti", 0.4922, 0.6767, 0.932], ["O", 0.166, 0.4753, 0.7252], ["O", 0.2884, 0.643, 0.6747], ["O", 0.6617, 0.6632, 0.9156], ["O", 0.5028, 0.1862, 0.7695]]}, "structure_after_r2scan": {"lattice_angstrom": [[9.567, 5.524, 0.0], [-9.567, 5.524, 0.0], [0.0, 0.0, 44.38]], "sites_fractional": [["Ga", 0.9994, 0.5019, 0.6302], ["Ga", 0.1645, 0.8358, 0.6287], ["Ga", 0.0009, 0.0039, 0.6318], ["Ga", 0.1655, 0.3328, 0.6311], ["Ga", 0.3258, 0.6629, 0.6343], ["Ga", 0.3295, 0.166, 0.6308], ["Ga", 0.498, 0.5092, 0.6349], ["Ga", 0.6724, 0.833, 0.6324], ["Ga", 0.493, 0.9998, 0.632], ["Ga", 0.6705, 0.3361, 0.6333], ["Ga", 0.8313, 0.6641, 0.6337], ["Ga", 0.8289, 0.1605, 0.6328], ["N", 0.1664, 0.6681, 0.6164], ["N", 0.3326, 0.0019, 0.6158], ["N", 0.1658, 0.1685, 0.6162], ["N", 0.3311, 0.5019, 0.6177], ["N", 0.4988, 0.8319, 0.6208], ["N", 0.5011, 0.3387, 0.621], ["N", 0.666, 0.6644, 0.6178], ["N", 0.8331, 0.0004, 0.6169], ["N", 0.6638, 0.1655, 0.6183], ["N", 0.8319, 0.4998, 0.6172], ["N", 0.9951, 0.8337, 0.6181], ["N", 0.9954, 0.3303, 0.6189], ["Ga", 0.1674, 0.6667, 0.5732], ["Ga", 0.3338, 0.0006, 0.5727], ["Ga", 0.1663, 0.1667, 0.5731], ["Ga", 0.3337, 0.5007, 0.574], ["Ga", 0.4996, 0.8327, 0.575], ["Ga", 0.5008, 0.3351, 0.575], ["Ga", 0.6666, 0.6658, 0.5742], ["Ga", 0.8334, 0.0001, 0.5735], ["Ga", 0.6665, 0.1667, 0.5741], ["Ga", 0.8328, 0.5003, 0.5737], ["Ga", 0.9982, 0.8331, 0.5739], ["Ga", 0.9991, 0.3324, 0.5741], ["N", 0.0, 0.5, 0.5593], ["N", 0.1667, 0.8333, 0.5593], ["N", 0.0, 0.0, 0.5593], ["N", 0.1667, 0.3333, 0.5593], ["N", 0.3333, 0.6667, 0.5593], ["N", 0.3333, 0.1667, 0.5593], ["N", 0.5, 0.5, 0.5593], ["N", 0.6667, 0.8333, 0.5593], ["N", 0.5, 0.0, 0.5593], ["N", 0.6667, 0.3333, 0.5593], ["N", 0.8333, 0.6667, 0.5593], ["N", 0.8333, 0.1667, 0.5593], ["Ga", 0.0, 0.5, 0.5152], ["Ga", 0.1667, 0.8333, 0.5152], ["Ga", 0.0, 0.0, 0.5152], ["Ga", 0.1667, 0.3333, 0.5152], ["Ga", 0.3333, 0.6667, 0.5152], ["Ga", 0.3333, 0.1667, 0.5152], ["Ga", 0.5, 0.5, 0.5152], ["Ga", 0.6667, 0.8333, 0.5152], ["Ga", 0.5, 0.0, 0.5152], ["Ga", 0.6667, 0.3333, 0.5152], ["Ga", 0.8333, 0.6667, 0.5152], ["Ga", 0.8333, 0.1667, 0.5152], ["N", 0.1667, 0.6667, 0.5007], ["N", 0.3333, 1.0, 0.5007], ["N", 0.1667, 0.1667, 0.5007], ["N", 0.3333, 0.5, 0.5007], ["N", 0.5, 0.8333, 0.5007], ["N", 0.5, 0.3333, 0.5007], ["N", 0.6667, 0.6667, 0.5007], ["N", 0.8333, 1.0, 0.5007], ["N", 0.6667, 0.1667, 0.5007], ["N", 0.8333, 0.5, 0.5007], ["N", 0.0, 0.8333, 0.5007], ["N", 1.0, 0.3333, 0.5007], ["Ga", 0.1667, 0.6667, 0.4566], ["Ga", 0.3333, 1.0, 0.4566], ["Ga", 0.1667, 0.1667, 0.4566], ["Ga", 0.3333, 0.5, 0.4566], ["Ga", 0.5, 0.8333, 0.4566], ["Ga", 0.5, 0.3333, 0.4566], ["Ga", 0.6667, 0.6667, 0.4566], ["Ga", 0.8333, 1.0, 0.4566], ["Ga", 0.6667, 0.1667, 0.4566], ["Ga", 0.8333, 0.5, 0.4566], ["Ga", 0.0, 0.8333, 0.4566], ["Ga", 1.0, 0.3333, 0.4566], ["N", 0.0, 0.5, 0.4422], ["N", 0.1667, 0.8333, 0.4422], ["N", 0.0, 0.0, 0.4422], ["N", 0.1667, 0.3333, 0.4422], ["N", 0.3333, 0.6667, 0.4422], ["N", 0.3333, 0.1667, 0.4422], ["N", 0.5, 0.5, 0.4422], ["N", 0.6667, 0.8333, 0.4422], ["N", 0.5, 0.0, 0.4422], ["N", 0.6667, 0.3333, 0.4422], ["N", 0.8333, 0.6667, 0.4422], ["N", 0.8333, 0.1667, 0.4422], ["Ga", 0.0, 0.5, 0.3981], ["Ga", 0.1667, 0.8333, 0.3981], ["Ga", 0.0, 0.0, 0.3981], ["Ga", 0.1667, 0.3333, 0.3981], ["Ga", 0.3333, 0.6667, 0.3981], ["Ga", 0.3333, 0.1667, 0.3981], ["Ga", 0.5, 0.5, 0.3981], ["Ga", 0.6667, 0.8333, 0.3981], ["Ga", 0.5, 0.0, 0.3981], ["Ga", 0.6667, 0.3333, 0.3981], ["Ga", 0.8333, 0.6667, 0.3981], ["Ga", 0.8333, 0.1667, 0.3981], ["N", 0.1667, 0.6667, 0.3837], ["N", 0.3333, 1.0, 0.3837], ["N", 0.1667, 0.1667, 0.3837], ["N", 0.3333, 0.5, 0.3837], ["N", 0.5, 0.8333, 0.3837], ["N", 0.5, 0.3333, 0.3837], ["N", 0.6667, 0.6667, 0.3837], ["N", 0.8333, 1.0, 0.3837], ["N", 0.6667, 0.1667, 0.3837], ["N", 0.8333, 0.5, 0.3837], ["N", 0.0, 0.8333, 0.3837], ["N", 1.0, 0.3333, 0.3837], ["H", 0.3333, 1.0, 0.3607], ["H", 0.1667, 0.1667, 0.3607], ["H", 0.3333, 0.5, 0.3607], ["H", 0.5, 0.8333, 0.3607], ["H", 0.6667, 0.6667, 0.3607], ["H", 0.6667, 0.1667, 0.3607], ["H", 0.8333, 0.5, 0.3607], ["H", 0.0, 0.8333, 0.3607], ["H", 1.0, 0.3333, 0.3607], ["Ga", 0.0069, 0.5042, 0.9965], ["Ga", 0.1692, 0.8339, 0.9999], ["Ga", 0.9972, 0.9968, 0.0024], ["Ga", 0.1636, 0.3298, 0.9997], ["Ga", 0.3364, 0.6707, 0.0013], ["Ga", 0.3322, 0.1693, 0.0002], ["Ga", 0.5011, 0.4995, 0.0003], ["Ga", 0.6661, 0.8325, 0.0002], ["Ga", 0.5038, 0.0027, 0.0011], ["Ga", 0.6621, 0.3304, 0.997], ["Ga", 0.8358, 0.6677, 0.9994], ["Ga", 0.8324, 0.1659, 0.0012], ["N", 0.1679, 0.6667, 0.0146], ["N", 0.3347, 0.0031, 0.0139], ["N", 0.1638, 0.1654, 0.0149], ["N", 0.3326, 0.4994, 0.0136], ["N", 0.5031, 0.8365, 0.0155], ["N", 0.5007, 0.3336, 0.0146], ["N", 0.6681, 0.6656, 0.0146], ["N", 0.8305, 0.9993, 0.0155], ["N", 0.6677, 0.1705, 0.0144], ["N", 0.8348, 0.4971, 0.0114], ["N", 0.0027, 0.8311, 0.015], ["N", 0.0004, 0.336, 0.0134], ["Ga", 0.1662, 0.6663, 0.0583], ["Ga", 0.3332, 0.0004, 0.0582], ["Ga", 0.1665, 0.1668, 0.0587], ["Ga", 0.3333, 0.4998, 0.0581], ["Ga", 0.5009, 0.834, 0.0589], ["Ga", 0.5007, 0.3335, 0.0583], ["Ga", 0.6671, 0.6666, 0.0583], ["Ga", 0.8324, 0.9997, 0.0589], ["Ga", 0.6667, 0.1679, 0.0583], ["Ga", 0.8336, 0.499, 0.0569], ["Ga", 0.0004, 0.8324, 0.0586], ["Ga", 0.0004, 0.3346, 0.0578], ["N", 0.0, 0.5, 0.0729], ["N", 0.1667, 0.8333, 0.0729], ["N", 0.0, 0.0, 0.0729], ["N", 0.1667, 0.3333, 0.0729], ["N", 0.3333, 0.6667, 0.0729], ["N", 0.3333, 0.1667, 0.0729], ["N", 0.5, 0.5, 0.0729], ["N", 0.6667, 0.8333, 0.0729], ["N", 0.5, 0.0, 0.0729], ["N", 0.6667, 0.3333, 0.0729], ["N", 0.8333, 0.6667, 0.0729], ["N", 0.8333, 0.1667, 0.0729], ["Ga", 0.0, 0.5, 0.117], ["Ga", 0.1667, 0.8333, 0.117], ["Ga", 0.0, 0.0, 0.117], ["Ga", 0.1667, 0.3333, 0.117], ["Ga", 0.3333, 0.6667, 0.117], ["Ga", 0.3333, 0.1667, 0.117], ["Ga", 0.5, 0.5, 0.117], ["Ga", 0.6667, 0.8333, 0.117], ["Ga", 0.5, 0.0, 0.117], ["Ga", 0.6667, 0.3333, 0.117], ["Ga", 0.8333, 0.6667, 0.117], ["Ga", 0.8333, 0.1667, 0.117], ["N", 0.1667, 0.6667, 0.1315], ["N", 0.3333, 1.0, 0.1315], ["N", 0.1667, 0.1667, 0.1315], ["N", 0.3333, 0.5, 0.1315], ["N", 0.5, 0.8333, 0.1315], ["N", 0.5, 0.3333, 0.1315], ["N", 0.6667, 0.6667, 0.1315], ["N", 0.8333, 1.0, 0.1315], ["N", 0.6667, 0.1667, 0.1315], ["N", 0.8333, 0.5, 0.1315], ["N", 0.0, 0.8333, 0.1315], ["N", 1.0, 0.3333, 0.1315], ["Ga", 0.1667, 0.6667, 0.1756], ["Ga", 0.3333, 1.0, 0.1756], ["Ga", 0.1667, 0.1667, 0.1756], ["Ga", 0.3333, 0.5, 0.1756], ["Ga", 0.5, 0.8333, 0.1756], ["Ga", 0.5, 0.3333, 0.1756], ["Ga", 0.6667, 0.6667, 0.1756], ["Ga", 0.8333, 1.0, 0.1756], ["Ga", 0.6667, 0.1667, 0.1756], ["Ga", 0.8333, 0.5, 0.1756], ["Ga", 0.0, 0.8333, 0.1756], ["Ga", 1.0, 0.3333, 0.1756], ["N", 0.0, 0.5, 0.19], ["N", 0.1667, 0.8333, 0.19], ["N", 0.0, 0.0, 0.19], ["N", 0.1667, 0.3333, 0.19], ["N", 0.3333, 0.6667, 0.19], ["N", 0.3333, 0.1667, 0.19], ["N", 0.5, 0.5, 0.19], ["N", 0.6667, 0.8333, 0.19], ["N", 0.5, 0.0, 0.19], ["N", 0.6667, 0.3333, 0.19], ["N", 0.8333, 0.6667, 0.19], ["N", 0.8333, 0.1667, 0.19], ["Ga", 0.0, 0.5, 0.2341], ["Ga", 0.1667, 0.8333, 0.2341], ["Ga", 0.0, 0.0, 0.2341], ["Ga", 0.1667, 0.3333, 0.2341], ["Ga", 0.3333, 0.6667, 0.2341], ["Ga", 0.3333, 0.1667, 0.2341], ["Ga", 0.5, 0.5, 0.2341], ["Ga", 0.6667, 0.8333, 0.2341], ["Ga", 0.5, 0.0, 0.2341], ["Ga", 0.6667, 0.3333, 0.2341], ["Ga", 0.8333, 0.6667, 0.2341], ["Ga", 0.8333, 0.1667, 0.2341], ["N", 0.1667, 0.6667, 0.2485], ["N", 0.3333, 1.0, 0.2485], ["N", 0.1667, 0.1667, 0.2485], ["N", 0.3333, 0.5, 0.2485], ["N", 0.5, 0.8333, 0.2485], ["N", 0.5, 0.3333, 0.2485], ["N", 0.6667, 0.6667, 0.2485], ["N", 0.8333, 1.0, 0.2485], ["N", 0.6667, 0.1667, 0.2485], ["N", 0.8333, 0.5, 0.2485], ["N", 0.0, 0.8333, 0.2485], ["N", 1.0, 0.3333, 0.2485], ["H", 0.3333, 1.0, 0.2715], ["H", 0.1667, 0.1667, 0.2715], ["H", 0.3333, 0.5, 0.2715], ["H", 0.5, 0.8333, 0.2715], ["H", 0.6667, 0.6667, 0.2715], ["H", 0.6667, 0.1667, 0.2715], ["H", 0.8333, 0.5, 0.2715], ["H", 0.0, 0.8333, 0.2715], ["H", 1.0, 0.3333, 0.2715], ["O", 0.183, 0.8418, 0.6697], ["O", 0.7185, 0.4245, 0.7408], ["O", 0.2305, 0.2034, 0.9003], ["O", 0.7039, 0.6538, 0.7247], ["O", 0.8226, 0.1617, 0.9599], ["O", 0.5653, 0.8384, 0.8436], ["Al", 0.8795, 0.7232, 0.7082], ["O", 0.6455, 0.2903, 0.8939], ["N", 0.0159, 0.5945, 0.8857], ["O", 0.6761, 0.0825, 0.9052], ["Al", 0.5053, 0.0925, 0.8056], ["O", 0.9971, 0.833, 0.9132], ["Ti", 0.8684, 0.4209, 0.8885], ["O", 0.9927, 0.0168, 0.8672], ["O", 0.8223, 0.513, 0.9188], ["Ti", 0.8657, 0.0155, 0.7004], ["Ti", 0.6429, 0.9018, 0.8001], ["O", 0.7244, 0.8282, 0.6718], ["Al", 0.1244, 0.4415, 0.9338], ["Ti", 0.1307, 0.594, 0.8117], ["Ti", 0.0138, 0.6785, 0.9263], ["O", 0.1876, 0.3359, 0.6723], ["O", 0.2659, 0.4838, 0.8014], ["O", 0.9326, 0.8895, 0.7235], ["O", 0.2492, 0.2172, 0.778], ["O", 0.2909, 0.1261, 0.6707], ["O", 0.9184, 0.3579, 0.7184], ["O", 0.531, 0.069, 0.8463], ["O", 0.6743, 0.4926, 0.8016], ["Ti", 0.1448, 0.7611, 0.7484], ["O", 0.2167, 0.2666, 0.8412], ["O", 0.3683, 0.7097, 0.9605], ["O", 0.4824, 0.0333, 0.6738], ["O", 0.2143, 0.7661, 0.908], ["O", 0.849, 0.6991, 0.7761], ["O", 0.3218, 0.0124, 0.8046], ["Ti", 0.8283, 0.8348, 0.9383], ["Ti", 0.419, 0.6559, 0.8343], ["Ti", 0.1703, 0.7495, 0.8669], ["O", 0.0097, 0.0422, 0.6724], ["O", 0.3176, 0.2003, 0.9598], ["O", 0.7866, 0.4813, 0.853], ["Al", 0.6548, 0.1493, 0.6877], ["O", 0.8472, 0.9804, 0.9129], ["Ti", 0.8495, 0.1384, 0.9223], ["O", 0.6584, 0.8037, 0.9589], ["O", 0.841, 0.2637, 0.7698], ["O", 0.0132, 0.5333, 0.6712], ["Ti", 0.0141, 0.298, 0.7468], ["Ti", 0.3701, 0.5695, 0.7653], ["O", 0.3301, 0.3426, 0.714], ["Ti", 0.1125, 0.0008, 0.889], ["Ti", 0.6731, 0.2498, 0.7572], ["Ti", 0.6413, 0.2972, 0.8507], ["O", 0.1964, 0.6602, 0.7732], ["N", 0.0152, 0.1605, 0.7234], ["Ti", 0.6688, 0.5384, 0.7629], ["N", 0.9979, 0.6534, 0.7202], ["Al", 0.19, 0.2963, 0.8042], ["O", 0.6223, 0.3128, 0.9553], ["N", 0.2661, 0.6803, 0.8426], ["Ti", 0.9347, 0.8845, 0.7668], ["Ti", 0.8635, 0.2441, 0.8124], ["O", 0.4361, 0.6516, 0.7253], ["Ti", 0.3154, 0.3224, 0.9349], ["Ti", 0.6376, 0.4956, 0.9291], ["Ti", 0.1382, 0.9066, 0.817], ["Ti", 0.566, 0.1569, 0.9267], ["Ti", 0.8702, 0.4663, 0.7005], ["N", 0.7908, 0.0451, 0.8293], ["O", 0.4772, 0.3881, 0.9073], ["O", 0.8315, 0.6343, 0.6742], ["O", 0.1546, 0.3253, 0.9575], ["O", 0.8388, 0.6724, 0.9576], ["O", 0.4849, 0.5004, 0.7643], ["O", 0.9912, 0.4221, 0.8225], ["O", 0.7128, 0.3247, 0.6745], ["O", 0.9537, 0.959, 0.9629], ["O", 0.7864, 0.1138, 0.6742], ["Al", 0.1568, 0.6901, 0.6896], ["O", 0.4939, 0.4907, 0.9582], ["O", 0.5738, 0.0017, 0.7853], ["O", 0.7953, 0.243, 0.8581], ["O", 0.6293, 0.1424, 0.7257], ["O", 0.4719, 0.8036, 0.911], ["O", 0.4307, 0.5269, 0.8571], ["O", 0.4871, 0.7143, 0.793], ["O", 0.6813, 0.2519, 0.8092], ["O", 0.3984, 0.0369, 0.9143], ["O", 0.483, 0.5636, 0.6747], ["O", 0.0514, 0.5311, 0.9544], ["Ti", 0.2946, 0.0971, 0.7648], ["O", 0.2763, 0.835, 0.7183], ["Ti", 0.189, 0.1836, 0.6987], ["Ti", 0.3533, 0.8598, 0.937], ["N", 0.1808, 0.9274, 0.86], ["O", 0.5084, 0.0093, 0.9594], ["O", 0.8029, 0.7601, 0.837], ["O", 0.1863, 0.8237, 0.9586], ["O", 0.3022, 0.5046, 0.92], ["Ti", 0.3141, 0.4883, 0.6983], ["Al", 0.3115, 0.9905, 0.6921], ["Al", 0.8887, 0.9482, 0.8355], ["O", 0.7837, 0.9049, 0.7784], ["O", 0.015, 0.9731, 0.8079], ["O", 0.9739, 0.331, 0.9098], ["O", 0.6954, 0.9093, 0.7209], ["N", 0.042, 0.7025, 0.8225], ["N", 0.125, 0.9013, 0.7679], ["Ti", 0.6116, 0.7337, 0.7057], ["O", 0.4739, 0.2891, 0.8474], ["O", 0.023, 0.2418, 0.7895], ["Ti", 0.8297, 0.6258, 0.823], ["O", 0.2677, 0.0769, 0.7226], ["Ti", 0.3603, 0.3394, 0.8665], ["Ti", 0.66, 0.0341, 0.8615], ["Ti", 0.4811, 0.6749, 0.9314], ["O", 0.1923, 0.4549, 0.7374], ["O", 0.2782, 0.6358, 0.6756], ["O", 0.6532, 0.6588, 0.9157], ["O", 0.4909, 0.1863, 0.7711]]}, "definitions": "The barrier for holes is the channel's valence edge less the insulator's, and that for electrons is the insulator's conduction edge less the channel's. By our own rule, the glass's valence edge passes over one filled level for every 20 anions, which in oxides usually puts it 0.2 to 0.7 eV under the highest, and with nitrogen can put it further. Its conduction edge passes over up to as many empty levels that are spread over fewer than ten atoms.", "run_times": ["r²SCAN and HSE06 on the channel's crystal (4 atoms): 11 s on 16 vCPUs (Intel Xeon).", "melt, quench and vibrations of the glass with PET-MAD, 6 runs (112 atoms): 1,138 to 1,196 s each on 4 vCPUs (Intel Xeon).", "r²SCAN relaxation of the glass in the DFT code, 6 runs (112 atoms): 337 to 763 s each on 16 vCPUs (AMD EPYC, Intel Xeon).", "levels of the glass in the DFT code, once with HSE06 and twice with dielectric-dependent PBE0, 6 runs (112 atoms): 339 to 1,018 s each on 16 vCPUs (AMD EPYC).", "melt and quench of the insulator on the channel with PET-MAD, 10 runs (289 atoms): 732 to 1,384 s each on 16 vCPUs (AMD EPYC, Intel Xeon).", "r²SCAN relaxation of the stack in the DFT code, 10 runs (379 atoms): 357 to 1,357 s each on 16 vCPUs (AMD EPYC, Intel Xeon)."]}